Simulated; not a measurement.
{"stack_from_the_bottom_up": "Si-terminated CoSi2(111) | 3 atomic planes of Ta-terminated rock-salt TaN(111) | Si-terminated CoSi2(111)", "subject": "The electrical resistance and the adhesion of a thin crystalline layer between two conductors, as at the floor of a via in a chip's wiring.", "series": ["Conductors on both sides of 3 atomic planes of Ta-terminated rock-salt TaN(111) (what changes is the conductor, and with it the match of the lattices)", "Films of Ta-terminated rock-salt TaN(111) between two crystals of Si-terminated CoSi2(111) (what changes is the film's thickness)"], "method": {"structure": "Plane-wave PAW r²SCAN in our DFT code, at 0 K, with a smooth cutoff centred on 510 eV and no spin–orbit coupling. The slab has 255 atoms and 110 Å², with vacuum beyond it and a dipole correction. Its crystals share one plane lattice, at which each bulk was relaxed along the normal. Each lead's outer planes keep that bulk's spacing, and the upper ones move as one block. The rest was relaxed with 8 k-points in the plane and 0.2 eV of Gaussian smearing, without spin.", "search": "The learned potentials PET-MAD-XS and PET-MAD proposed forms, in 360 relaxations and short anneals. Those varied each crystal's translation and twin, and the number of each lead's atoms at its face (by whole formula units), which come from or go to its bulk. 2 of 2 independent searches ended within 0.01 J/m² of PET-MAD's lowest. r²SCAN relaxed 6 forms, and the lowest that kept both leads' crystals whole is given, whose start PET-MAD had put 0.02 J/m² over its own. The faces, their terminations and orientation, and the repeat were chosen, and not searched. The interfaces were kept sharp, so mixing and reaction weren't tried. A separate search, which let N move, follows the structure.", "resistance": "Landauer transmission at zero bias between two semi-infinite perfect crystals, from plane-wave PAW DFT in our DFT code, in r²SCAN, PBEsol and LAK (the meta-GGA of Lebeda, Aschebrock and Kümmel), all on one structure. The junction's potential comes from a slab of 417 atoms, with about 15 Å or more of each crystal, k-points that span 38 Å or more, a Gaussian smearing of 0.1 eV and no search for lower electronic states. Each crystal's potential comes from a bulk run of its own. The plane waves fade out smoothly around 510 eV in r²SCAN, 480 eV in PBEsol and 570 eV in LAK. The conductance per area, G, is averaged over the electrons' energies at 300 K, with the atoms at rest, and is summed over 52 inequivalent k-points in r²SCAN, on a fixed mesh of 10×10. With G₁ and G₂ the perfect crystals' ballistic conductances, the specific resistance is 1/G − (1/G₁ + 1/G₂)/2, a formula that takes the arriving electrons' directions to be randomised. 1 fΩ m² is 10⁻¹⁵ Ω m².", "adhesion": "The work of adhesion parts two materials. A bare lead is left with a perfect, pure face, for which any atoms come from or go to its bulk, and a film stays on its other side. Each half keeps the stack's plane lattice, and was shaken and relaxed by r²SCAN, with no search for reconstructions. The energies are single points with 16 k-points and 0.15 eV of smearing, extrapolated to none, each with a search for lower electronic states, which tries other magnetic orders in r²SCAN only. PBEsol and RPBE use r²SCAN's structures, scaled evenly to their own mean volume of the two leads."}, "checks_and_errors": {"resistance": "This method missed its lab check. On sharp joins of 27 pairs of elemental metals, the main method differed from the resistances measured in cold, mostly sputtered multilayers by a factor of 1.8 on average, with 16 too high, and several off by over threefold. A magnet counted by a quarter of the sum of its two spins' resistances. Without the 4 pairs that mix most in those samples the mean factor was 1.6. Where two pairs' measurements differ by over 75%, it ordered them rightly 83% of the time. Through a layer of h-BN it was many orders of magnitude under the one measurement, whose transferred sheet may not have been in clean contact. We found no usable measurement for a conducting liner, a residue or a compound's join. As a second code, SIESTA with TBtrans repeated 88 of our smaller junctions in PBEsol, on the same structures and by the same formula. Of those, 53 had a liner or residue, and 81 were drawn at random. It gave no result on 2 more. It hadn't finished 2 more. Our DFT code's whole resistance differed from SIESTA's by a median 1.9%, and by at most 17%.", "adhesion": "Works of adhesion missed our lab check, on 12 similar pairs, nearly all with Cu. Clean cells at 0 K differed from the measurements, most of which were made hot, by 99% of their size on average (10 too high).", "our_tests_of_these_stacks": "In 12 stacks, longer leads with refined k-points moved the resistance by under 4%, but by 9% through graphene. In eight, denser k-points moved the work by under 1%. Relaxing 4 Å more of each lead moved the work by up to 3%, and the resistance by up to 4% in six joins and by 5, 9 and 21% through three crystalline films. In 11 such stacks drawn at random, a search of twice the effort from another seed found a form over 0.01 J/m² lower once, by 0.08 J/m². The match matters more: Mo(001) | TiN(001) | Mo(001) had about three times the resistance and twice the adhesion with Mo[100] along TiN[110], atom for atom, as with their cube axes aligned, at 8:9 cells. ", "limits": "The film has no vacancies or grain boundaries, and its atoms are at rest, so it lacks a real film's own resistivity, and its resistance needn't rise with its thickness. A real liner is often amorphous, off its formula or oxidised. A small repeat has no widely spaced misfit dislocations, and fixes the crystals' orientation and strain. The given work keeps TaN's Ta face ideal, both in the stack and bare, though the bare face is only a local minimum. "}, "layers_in_r²SCAN": {"lower CoSi2": {"crystal": "fluorite", "surface_cells": 9, "principal_strains_in_the_plane_percent": [-0.2, -0.2], "strain_along_the_normal_percent": 0.2}, "TaN": {"crystal": "rock salt", "surface_cells": 13, "principal_strains_in_the_plane_percent": [0.4, 0.4], "height_from_its_lowest_atom_to_its_highest_A": 3.43, "mean_and_largest_distance_of_an_atom_from_its_crystal's_site_A": [0.23, 0.57], "least_angle_between_its_closest_rows_of_metal_or_Si_atoms_and_those_of_the_crystal_below_deg": 14}, "upper CoSi2": {"crystal": "fluorite", "surface_cells": 9, "principal_strains_in_the_plane_percent": [-0.2, -0.2], "strain_along_the_normal_percent": 0.2, "least_angle_between_its_closest_rows_of_metal_or_Si_atoms_and_those_of_the_crystal_below_deg": 14, "orientation": "the lower lead's"}, "atoms_added_to_the_lower_and_the_upper_lead's_perfect_face": [0, 0]}, "resistance": {"by_method": {"r²SCAN": {"specific_resistance_fOhm_m2": 2.77, "conductance_per_fOhm_m2": 0.2511, "perfect_crystal's_ballistic_conductance_per_fOhm_m2": 0.827, "percent_of_channels_reflected": 69.6, "change_in_the_resistance_on_every_other_k_point_percent": -0.8}, "PBEsol": {"specific_resistance_fOhm_m2": 2.55, "conductance_per_fOhm_m2": 0.267, "perfect_crystal's_ballistic_conductance_per_fOhm_m2": 0.84, "percent_of_channels_reflected": 68.2, "change_in_the_resistance_on_every_other_k_point_percent": 0.3}, "LAK": {"specific_resistance_fOhm_m2": 3.01, "conductance_per_fOhm_m2": 0.2361, "perfect_crystal's_ballistic_conductance_per_fOhm_m2": 0.818, "percent_of_channels_reflected": 71.1, "change_in_the_resistance_on_every_other_k_point_percent": -1.1}}, "range_across_methods_as_percent_of_their_mean": 16.5, "what_it_adds_to_a_via_of_10_by_10_nm_in_r²SCAN_ohm": 27.7}, "adhesion": {"lower CoSi2 | TaN": {"work_of_adhesion_J_m2": {"r²SCAN": 3.98, "PBEsol": 4.1, "RPBE": 3.35}, "work_functions_of_the_parted_faces_in_r²SCAN_eV": {"lower half": 5.17, "upper half": 4.93}}, "TaN | upper CoSi2": {"work_of_adhesion_J_m2": {"r²SCAN": 4.03, "PBEsol": 4.12, "RPBE": 3.37}, "work_functions_of_the_parted_faces_in_r²SCAN_eV": {"lower half": 4.92, "upper half": 5.17}}}, "other_low_forms": [{"r²SCAN_energy_over_the_given_form_J_m2": 0.015, "r²SCAN_specific_resistance_fOhm_m2": 2.75}], "with_copper_for_comparison": {"Cu(111) | 3 atomic planes of Ta-terminated rock-salt TaN(111) | Cu(111)": {"specific_resistance_fOhm_m2": {"r²SCAN": 0.995, "PBEsol": 1.0, "LAK": 0.983}, "work_of_adhesion_J_m2": {"r²SCAN": 4.01, "PBEsol": 4.2, "RPBE": 3.21}, "notes": ["These values are for the TaN's ideal Ta face. The lowest form that we found with N moved out from beneath such a face (1 N at the lower face, where each plane has 9 sites) is 0.08 J/m² higher in r²SCAN (2% of that interface's work)."]}}, "bonds_and_charges_in_r²SCAN": {"lower CoSi2 | TaN": {"spacing_of_the_two_first_layers_A": 2.04, "their_ranges_of_heights_A": [0.14, 0.82], "pairs_of_the_two_materials": {"Si-N": {"shortest_A": 3.29}, "Si-Ta": {"shortest_A": 2.48, "within_3.07_A": {"per_nm2": 25.5, "mean_A": 2.75}}, "Co-N": {"shortest_A": 3.51}, "Co-Ta": {"shortest_A": 2.77, "within_3.3_A": {"per_nm2": 16.4, "mean_A": 2.96}}}, "atoms_at_the_interface": {"lower CoSi2": {"Si": {"atoms": 9, "mean_bader_charge_e": -0.01}}, "TaN": {"Ta": {"atoms": 13, "mean_bader_charge_e": 1.29}}}}, "TaN | upper CoSi2": {"spacing_of_the_two_first_layers_A": 2.01, "their_ranges_of_heights_A": [0.72, 0.16], "pairs_of_the_two_materials": {"N-Si": {"shortest_A": 3.34}, "N-Co": {"shortest_A": 3.29}, "Ta-Si": {"shortest_A": 2.43, "within_3.07_A": {"per_nm2": 24.6, "mean_A": 2.71}}, "Ta-Co": {"shortest_A": 2.68, "within_3.3_A": {"per_nm2": 17.3, "mean_A": 2.94}}}, "atoms_at_the_interface": {"TaN": {"Ta": {"atoms": 13, "mean_bader_charge_e": 1.33}}, "upper CoSi2": {"Si": {"atoms": 9, "mean_bader_charge_e": 0.02}}}}, "the leads' deeper relaxed planes": {"lower CoSi2": {"Si": {"atoms": 27, "mean_bader_charge_e": 0.56}, "Co": {"atoms": 9, "mean_bader_charge_e": -1.16}}, "upper CoSi2": {"Si": {"atoms": 27, "mean_bader_charge_e": 0.56}, "Co": {"atoms": 9, "mean_bader_charge_e": -1.17}}}, "net_bader_charge_e_per_nm2": {"lower CoSi2": -4.7, "TaN": 9.7, "upper CoSi2": -4.9}}, "notes": ["These values are for the TaN's ideal Ta face. The lowest form that we found with N moved out from beneath such a face (1 N at the upper face, where each plane has 13 sites) is within 0.01 J/m² of the ideal one in r²SCAN. Single points by RPBE put it lower."], "structure": {"about": "The relaxed slab. Its first 54 atoms and its next 54 are perfect crystal, which the lower and the upper lead continue.", "cell_A": [[11.2537, 0.0, 0.0], [-5.6269, 9.746, 0.0], [0.0, 0.0, 42.0]], "atoms_A": [["Si", 3.751, 4.332, 11.117], ["Si", 1.876, 7.58, 11.117], ["Si", 5.627, 1.083, 11.117], ["Si", 7.502, 4.332, 11.117], ["Si", 5.627, 7.58, 11.117], ["Si", 9.378, 1.083, 11.117], ["Si", 0.0, 4.332, 11.117], ["Si", -1.876, 7.58, 11.117], ["Si", 1.876, 1.083, 11.117], ["Co", 3.751, 2.166, 10.345], ["Co", 1.876, 5.414, 10.345], ["Co", 0.0, 8.663, 10.345], ["Co", 7.502, 2.166, 10.345], ["Co", 5.627, 5.414, 10.345], ["Co", 3.751, 8.663, 10.345], ["Co", 0.0, 2.166, 10.345], ["Co", -1.876, 5.414, 10.345], ["Co", -3.751, 8.663, 10.345], ["Si", 5.627, 3.249, 9.574], ["Si", 3.751, 6.497, 9.574], ["Si", 7.502, 0.0, 9.574], ["Si", -1.876, 3.249, 9.574], ["Si", -3.751, 6.497, 9.574], ["Si", 0.0, 0.0, 9.574], ["Si", 1.876, 3.249, 9.574], ["Si", 0.0, 6.497, 9.574], ["Si", 3.751, 0.0, 9.574], ["Si", 1.876, 5.414, 8.043], ["Si", 0.0, 8.663, 8.043], ["Si", 3.751, 2.166, 8.043], ["Si", 5.627, 5.414, 8.043], ["Si", 3.751, 8.663, 8.043], ["Si", 7.502, 2.166, 8.043], ["Si", -1.876, 5.414, 8.043], ["Si", -3.751, 8.663, 8.043], ["Si", 0.0, 2.166, 8.043], ["Co", 1.876, 3.249, 7.272], ["Co", 0.0, 6.497, 7.272], ["Co", 3.751, 0.0, 7.272], ["Co", 5.627, 3.249, 7.272], ["Co", 3.751, 6.497, 7.272], ["Co", 7.502, 0.0, 7.272], ["Co", -1.876, 3.249, 7.272], ["Co", -3.751, 6.497, 7.272], ["Co", 0.0, 0.0, 7.272], ["Si", 3.751, 4.332, 6.5], ["Si", 1.876, 7.58, 6.5], ["Si", 5.627, 1.083, 6.5], ["Si", 7.502, 4.332, 6.5], ["Si", 5.627, 7.58, 6.5], ["Si", 9.378, 1.083, 6.5], ["Si", 0.0, 4.332, 6.5], ["Si", -1.876, 7.58, 6.5], ["Si", 1.876, 1.083, 6.5], ["Si", -3.75, 6.514, 29.713], ["Si", 0.001, 0.017, 29.713], ["Si", -1.874, 3.266, 29.713], ["Si", 0.001, 6.514, 29.713], ["Si", 3.752, 0.017, 29.713], ["Si", 1.877, 3.266, 29.713], ["Si", 3.752, 6.514, 29.713], ["Si", 7.504, 0.017, 29.713], ["Si", 5.628, 3.266, 29.713], ["Co", 5.628, 5.431, 30.485], ["Co", 3.752, 8.68, 30.485], ["Co", 7.504, 2.183, 30.485], ["Co", -1.874, 5.431, 30.485], ["Co", -3.75, 8.68, 30.485], ["Co", 0.001, 2.183, 30.485], ["Co", 1.877, 5.431, 30.485], ["Co", 0.001, 8.68, 30.485], ["Co", 3.752, 2.183, 30.485], ["Si", 5.628, 7.597, 31.256], ["Si", 9.379, 1.1, 31.256], ["Si", 7.504, 4.348, 31.256], ["Si", -1.874, 7.597, 31.256], ["Si", 1.877, 1.1, 31.256], ["Si", 0.001, 4.348, 31.256], ["Si", 1.877, 7.597, 31.256], ["Si", 5.628, 1.1, 31.256], ["Si", 3.752, 4.348, 31.256], ["Si", -1.874, 5.431, 32.787], ["Si", -3.75, 8.68, 32.787], ["Si", 0.001, 2.183, 32.787], ["Si", 1.877, 5.431, 32.787], ["Si", 0.001, 8.68, 32.787], ["Si", 3.752, 2.183, 32.787], ["Si", 5.628, 5.431, 32.787], ["Si", 3.752, 8.68, 32.787], ["Si", 7.504, 2.183, 32.787], ["Co", 7.504, 4.348, 33.558], ["Co", 5.628, 7.597, 33.558], ["Co", 9.379, 1.1, 33.558], ["Co", 0.001, 4.348, 33.558], ["Co", -1.874, 7.597, 33.558], ["Co", 1.877, 1.1, 33.558], ["Co", 3.752, 4.348, 33.558], ["Co", 1.877, 7.597, 33.558], ["Co", 5.628, 1.1, 33.558], ["Si", -3.75, 6.514, 34.33], ["Si", 0.001, 0.017, 34.33], ["Si", -1.874, 3.266, 34.33], ["Si", 0.001, 6.514, 34.33], ["Si", 3.752, 0.017, 34.33], ["Si", 1.877, 3.266, 34.33], ["Si", 3.752, 6.514, 34.33], ["Si", 7.504, 0.017, 34.33], ["Si", 5.628, 3.266, 34.33], ["Si", 7.245, 2.147, 17.236], ["Si", 5.554, 5.3, 17.107], ["Si", 3.871, 8.417, 17.224], ["Si", 0.135, 2.405, 17.235], ["Si", -2.062, 5.406, 17.104], ["Si", -3.678, 8.826, 17.101], ["Si", 3.699, 2.285, 17.101], ["Si", 2.003, 5.402, 17.1], ["Si", 0.09, 8.511, 17.092], ["Co", 1.958, 9.664, 16.737], ["Co", 5.569, 3.214, 16.309], ["Co", 3.811, 6.445, 16.302], ["Co", -0.003, 0.118, 16.787], ["Co", 9.278, 3.204, 16.765], ["Co", -3.815, 6.618, 16.687], ["Co", 3.874, -0.005, 16.681], ["Co", 1.884, 3.317, 16.306], ["Co", -0.075, 6.385, 16.685], ["Si", 9.368, 1.084, 15.775], ["Si", 7.451, 4.319, 15.702], ["Si", 5.64, 7.646, 15.692], ["Si", 1.887, 1.132, 15.701], ["Si", -0.065, 4.311, 15.688], ["Si", -1.88, 7.578, 15.733], ["Si", 5.674, 1.033, 15.687], ["Si", 3.756, 4.323, 15.539], ["Si", 1.906, 7.53, 15.694], ["Si", 5.614, 3.236, 14.065], ["Si", 3.758, 6.486, 14.061], ["Si", 1.9, 9.722, 14.279], ["Si", 9.345, 3.229, 14.286], ["Si", -3.771, 6.515, 14.242], ["Si", -0.007, 0.032, 14.291], ["Si", 1.87, 3.257, 14.064], ["Si", -0.016, 6.469, 14.239], ["Si", 3.773, -0.001, 14.24], ["Co", 5.662, 1.033, 13.427], ["Co", 3.748, 4.326, 13.311], ["Co", 1.835, 7.576, 13.443], ["Co", 9.374, 1.08, 13.493], ["Co", 7.521, 4.358, 13.449], ["Co", 5.642, 7.636, 13.433], ["Co", 1.883, 1.044, 13.449], ["Co", -0.063, 4.315, 13.429], ["Co", -1.88, 7.577, 13.482], ["Si", 7.524, 2.17, 12.653], ["Si", 5.654, 5.448, 12.639], ["Si", 3.729, 8.679, 12.652], ["Si", -0.012, 2.138, 12.652], ["Si", -1.887, 5.437, 12.641], ["Si", -3.73, 8.654, 12.641], ["Si", 3.762, 2.117, 12.639], ["Si", 1.826, 5.416, 12.637], ["Si", -0.022, 8.64, 12.642], ["Ta", -0.947, 4.472, 19.132], ["Ta", 7.197, 5.377, 19.156], ["Ta", 4.065, 6.15, 19.073], ["Ta", 1.141, 6.822, 19.136], ["Ta", -1.873, 7.589, 18.725], ["Ta", 6.217, 8.361, 19.141], ["Ta", 3.329, 9.197, 19.516], ["Ta", 6.006, 0.209, 19.117], ["Ta", 2.925, 0.842, 19.145], ["Ta", -0.226, 1.547, 19.535], ["Ta", 8.168, 2.309, 19.542], ["Ta", 5.175, 3.164, 19.068], ["Ta", 2.029, 3.705, 19.077], ["N", -0.66, 6.314, 20.15], ["N", -3.585, 7.195, 20.157], ["N", 4.566, 7.937, 20.649], ["N", 1.562, 8.617, 20.462], ["N", -1.359, 9.286, 20.147], ["N", 1.165, 0.311, 20.472], ["N", 9.383, 1.105, 21.023], ["N", 6.457, 1.849, 20.651], ["N", 3.437, 2.637, 20.369], ["N", 0.249, 3.26, 20.65], ["N", 8.553, 4.129, 20.474], ["N", 5.39, 4.919, 20.373], ["N", 2.441, 5.48, 20.366], ["Ta", 0.694, 5.079, 21.537], ["Ta", -2.34, 5.922, 21.44], ["Ta", 5.919, 6.647, 21.543], ["Ta", 2.843, 7.226, 21.735], ["Ta", -0.172, 8.031, 21.436], ["Ta", -3.086, 8.849, 21.444], ["Ta", 5.246, 9.714, 22.156], ["Ta", 7.658, 0.382, 22.151], ["Ta", 4.663, 1.328, 21.543], ["Ta", 1.728, 2.122, 21.738], ["Ta", -1.631, 2.961, 22.157], ["Ta", 6.698, 3.706, 21.741], ["Ta", 3.758, 4.35, 21.807], ["Si", 3.631, 8.674, 23.834], ["Si", 7.566, 2.297, 23.836], ["Si", 5.556, 5.316, 23.681], ["Si", -3.926, 8.458, 23.689], ["Si", 0.076, 2.08, 23.835], ["Si", -1.585, 5.388, 23.688], ["Si", -0.098, 8.954, 23.682], ["Si", 3.694, 2.312, 23.68], ["Si", 2.023, 5.427, 23.679], ["Co", 1.72, 7.696, 24.125], ["Co", 5.663, 1.274, 24.264], ["Co", 3.756, 4.352, 24.545], ["Co", 5.47, 7.54, 24.265], ["Co", 9.384, 1.102, 24.315], ["Co", 7.67, 4.441, 24.131], ["Co", -1.868, 7.599, 23.974], ["Co", 1.88, 0.916, 24.129], ["Co", 0.139, 4.24, 24.264], ["Si", 7.451, 0.066, 25.16], ["Si", 5.671, 3.35, 25.196], ["Si", 3.666, 6.51, 25.195], ["Si", 5.62, 9.693, 25.162], ["Si", -1.801, 3.293, 25.161], ["Si", -3.762, 6.506, 25.11], ["Si", 3.758, 0.038, 25.11], ["Si", 1.932, 3.192, 25.194], ["Si", 0.023, 6.506, 25.109], ["Si", 5.596, 7.575, 26.645], ["Si", 9.384, 1.103, 26.661], ["Si", 7.55, 4.374, 26.618], ["Si", -1.869, 7.6, 26.542], ["Si", 1.881, 1.054, 26.616], ["Si", 0.047, 4.332, 26.644], ["Si", 1.84, 7.625, 26.615], ["Si", 5.629, 1.147, 26.644], ["Si", 3.758, 4.352, 26.79], ["Co", 3.699, 6.549, 27.429], ["Co", 7.491, 0.029, 27.395], ["Co", 5.688, 3.302, 27.43], ["Co", -3.741, 6.537, 27.353], ["Co", 0.006, 0.0, 27.396], ["Co", -1.852, 3.279, 27.396], ["Co", -0.013, 6.511, 27.352], ["Co", 3.772, 0.005, 27.353], ["Co", 1.883, 3.203, 27.428], ["Si", 3.742, 8.703, 28.193], ["Si", 7.534, 2.187, 28.193], ["Si", 5.629, 5.475, 28.193], ["Si", -3.732, 8.68, 28.189], ["Si", -0.006, 2.161, 28.192], ["Si", -1.875, 5.447, 28.188], ["Si", -0.003, 8.67, 28.189], ["Si", 3.794, 2.166, 28.192], ["Si", 1.847, 5.409, 28.192]]}, "forms_with_N_moved_into_an_interface": {"method": "A separate search moved N from the plane just beneath either Ta face into the interface, and left vacancies. An N counts as moved if it ends beyond the outer Ta plane's mean height. In 405 relaxations, the learned potentials PET-MAD-XS and PET-MAD varied how many moved, their places and the crystals' translation. r²SCAN relaxed their lowest form for 2 counts of moved N. The share between the two faces is the potentials' choice, and an energy covers both. N wasn't taken from deeper planes or dissolved in a neighbour, so a lower form may well exist, and no barrier was calculated. The single points, transmissions and partings are made as for the given form, and the last two only where this one is lower.", "r²SCAN_energy_over_the_lowest_ideal_form_on_the_relaxations'_k_points_J_m2": {"0 N at the lower face and 1 at the upper": 0.0, "1 N at the lower face and 1 at the upper": 0.04}, "the_lowest": {"form": "At TaN | upper CoSi2, 1 N, for a plane's 13, lies 0.9 Å beyond the mean height of the TaN's outer Ta plane, and 1.8 Å from the nearest atom (Si) of the other material.", "single_point_energy_over_the_given_form_J_m2": {"r²SCAN": -0.01, "PBEsol": 0.0, "RPBE": -0.03}}}, "run_times": ["r²SCAN relaxation of a bulk crystal, in our DFT code, 2 runs (2 to 3 atoms): 5 to 6 s each on 8 vCPUs (AMD EPYC).", "r²SCAN relaxation of the bulk crystals on their common plane lattice, in our DFT code (3 atoms): 35 s on 16 vCPUs (AMD EPYC).", "search for the stack's forms with the learned potentials PET-MAD-XS and PET-MAD, 2 runs (255 atoms): 1,147 to 1,747 s each on 16 vCPUs (AMD EPYC, Intel Xeon).", "r²SCAN relaxation of the stack, in our DFT code, 8 runs (255 to 258 atoms): 48 to 81 s each on one H100.", "r²SCAN single point of a strained bulk crystal, in our DFT code (3 atoms): 25 s on 16 vCPUs (AMD EPYC).", "r²SCAN single point, in our DFT code, 6 runs (108 to 255 atoms): 41 to 129 s each on one H100.", "r²SCAN relaxation of one of the parted halves, in our DFT code, 2 runs (108 to 147 atoms): 75 to 405 s each on 32 vCPUs (AMD EPYC, Intel Xeon).", "PBEsol relaxation of a bulk crystal, in our DFT code (3 atoms): 8 s on 8 vCPUs (AMD EPYC).", "PBEsol single point, in our DFT code (108 atoms): 270 s on 32 vCPUs (AMD EPYC).", "RPBE relaxation of a bulk crystal, in our DFT code (3 atoms): 11 s on 8 vCPUs (AMD EPYC).", "RPBE single point, in our DFT code (108 atoms): 408 s on 32 vCPUs (Intel Xeon).", "r²SCAN single point, in our DFT code (147 atoms): 992 s on 32 vCPUs (AMD EPYC).", "PBEsol single point, in our DFT code, 5 runs (108 to 255 atoms): 34 to 74 s each on one H100.", "RPBE single point, in our DFT code, 5 runs (108 to 255 atoms): 31 to 82 s each on one H100.", "r²SCAN relaxation of one of the parted halves, in our DFT code, 2 runs (108 to 147 atoms): 11 to 31 s each on one H100.", "r²SCAN transmission in our DFT code, 2 runs (417 atoms): 198 to 214 s each on one H100.", "PBEsol transmission in our DFT code (417 atoms): 182 s on one H100.", "LAK transmission in our DFT code (417 atoms): 240 s on one H100.", "search for forms with N moved into an interface with the learned potentials PET-MAD-XS and PET-MAD (255 atoms): 1,699 s on 16 vCPUs (Intel Xeon)."]}